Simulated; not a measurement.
{"formula": "Li3LuAs2", "space_group": "P-3m1", "property": "electric field gradients and quadrupole couplings", "method": {"name": "r²SCAN", "program": "dft", "known_error": "In our tests on 74 crystals, 83 quadrupole couplings of various elements lay typically 10% from the measured ones, and within 25% four times in five, though small ones can be far off."}, "notes": ["The gradients are for atoms at rest. Vzz is the tensor's principal value of largest size. A coupling is the size of eQVzz/h, for the isotope's tabulated quadrupole moment Q (Stone, IAEA, INDC(NDS)-0833, 2021). A site's number counts its element's sites in the structure's order.", "Spin–orbit coupling is left out, which can move the gradients at and beside Lu. In our tests it moved some heavy elements' by next to nothing, and Bi's in Bi₂Se₃ by over half."], "caution": "The crystal's structure or ground state is in some doubt; see the notes after the results.", "structure": {"cell": {"a": 4.176, "c": 6.671}, "sites": [["Li", "1a", 0, 0, 0], ["Li", "2d", "1/3", "2/3", 0.1497], ["Lu", "1b", 0, 0, 0.5], ["As", "2d", "1/3", "2/3", 0.7464]], "relaxed_in": "r²SCAN", "starting_structure": "a calculated one, made by putting other elements into a structure from the Materials Project or the Crystallography Open Database and relaxing it with the learned potential PET-OMat"}, "values": {"sites": {"Li1": {"Vzz_1e21_V_per_m2": -0.038, "asymmetry": 0.0, "isotope": "7Li", "quadrupole_coupling_size_MHz": 0.037, "highest_NQR_line_MHz": 0.018}, "Li2": {"Vzz_1e21_V_per_m2": 0.022, "asymmetry": 0.0, "isotope": "7Li", "quadrupole_coupling_size_MHz": 0.022, "highest_NQR_line_MHz": 0.011}, "Lu": {"Vzz_1e21_V_per_m2": -2.45, "asymmetry": 0.0, "isotope": "175Lu", "quadrupole_coupling_size_MHz": 207, "highest_NQR_line_MHz": 44.3}, "As": {"Vzz_1e21_V_per_m2": 0.57, "asymmetry": 0.0, "Vzz_axis": "along c (towards a neighbouring Li)", "isotope": "75As", "quadrupole_coupling_size_MHz": 4.32, "highest_NQR_line_MHz": 2.16}}}, "ground_state": {"method": "r²SCAN", "program": "dft", "energy_above_hull_meV_per_atom": 4, "magnetic_order": "none"}, "notes_on_the_results": {"notes": ["By Löwdin's projections, As's p orbital along the axis of Vzz holds 1.51 electrons, and the two across it 1.50 each on average. These counts move charge from anions to cations, so they compare only between sites with like neighbours, and to about 0.03 electron. In our tests an imbalance of under 0.2 electron followed the gradient poorly.", "The remaining notes are on the crystal's structure and ground state.", "In r²SCAN, a gap as narrow as this crystal's is often half the real one, or less."]}, "run_times": {"this_property": ["r²SCAN single point with electric field gradients (6 atoms, 450 k-points): 13 s on 4 vCPUs (Intel Xeon).", "r²SCAN single point (6 atoms, 450 k-points): 12 s on 4 vCPUs (Intel Xeon).", "Together these used 1.7 vCPU-minutes."]}}